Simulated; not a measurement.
{"formula": "La4Ni2C5", "space_group": "Pmm2", "property": "relaxed structure and formation energy", "method": {"name": "r²SCAN", "program": "dft", "known_error": "On alloys and other crystals with few anions or none in our tests, it missed measured formation enthalpies by 0.05 eV per atom and volumes by 1.5% on average. Its competing phases and elements may have used any of our builds. Put on one zero, their energies agreed within 0.13 meV per atom in nine of ten, but about one magnetic run in fifty ended in another state."}, "notes": ["A learned potential took the relaxation's first steps, and DFT finished it. No distortion of lower symmetry was looked for, except any that an order of spins or orbitals brings, so the crystal may be unstable against one.", "The hull is built from a list of measured and predicted phases of these elements, in the same method. Most of those were relaxed by a learned potential and then loosely by DFT, which in a few left the potential's cell as it was.", "In our tests the cohesive energies of 22 transition metals missed by 0.4 eV per atom on average, and a compound carries its elements' errors in proportion.", "The states at the Fermi level are averaged over about 0.1 eV.", "A label such as La1 counts that element's sites, in the structure's order.", "Our list of phases has no other structure of this formula, so none was compared."], "structure": {"cell": {"a": 4.008, "b": 12.161, "c": 3.828}, "sites": [["La", "1a", 0, 0, 0], ["La", "1d", 0.5, 0.5, 0.1954], ["La", "2g", 0, 0.293, 0.6827], ["Ni", "2h", 0.5, 0.1158, 0.5083], ["C", "1b", 0, 0.5, 0.7546], ["C", "2h", 0.5, 0.1637, 0.0088], ["C", "2h", 0.5, 0.2582, 0.1984]], "relaxed_in": "r²SCAN", "before_relaxation": {"source": "a guess, made by putting other elements into another crystal's structure, and relaxing or resizing it with learned potentials", "space_group": "Pmm2", "cell": {"a": 3.996, "b": 12.102, "c": 3.832}, "sites": [["La", "1a", 0, 0, 0], ["La", "1d", 0.5, 0.5, 0.1823], ["La", "2g", 0, 0.2923, 0.6672], ["Ni", "2h", 0.5, 0.1151, 0.5025], ["C", "1b", 0, 0.5, 0.7473], ["C", "2h", 0.5, 0.1627, 0.0002], ["C", "2h", 0.5, 0.2577, 0.1905]]}}, "values": {"formation_energy_eV_per_atom": -0.265, "energy_above_hull_meV_per_atom": 51, "cohesive_energy_eV_per_atom": 6.0, "band_gap_eV": 0.0, "states_at_fermi_level_per_eV_per_atom": 0.46, "unenhanced_sommerfeld_coefficient_mJ_per_K2_per_mol_of_atoms": 1.07, "density_g_per_cm3": 6.52, "volume_Å3_per_atom": 16.96, "magnetic_order": "none", "dimensions_of_bonding": 3, "is_polar": true, "nearest_neighbours_Å": {"C–C": 1.36, "Ni–C": 2.0, "La–C": 2.53}, "neighbours": {"La1": "4 C at 2.83 Å, 8 Ni (4 at 3.09 and 4 at 3.13 Å) and 4 La (2 at 3.76 and 2 at 3.83 Å)", "La2": "6 C (2 at 2.62, 2 at 2.93 and 2 at 2.94 Å) and 12 La at 3.72 to 4.01 Å [LaC₆ octahedron, uneven bonds, angles 86 to 100°]", "La3": "7 C (1 at 2.53, 2 at 2.76 and 4 at 2.84 Å), 2 Ni at 3.02 Å and 7 La at 3.72 to 3.83 Å [2 more C at 3.63 Å]", "Ni": "3 C (2 at 2.00 and 1 at 2.10 Å), 1 Ni at 2.82 Å and 6 La (2 at 3.02, 2 at 3.09 and 2 at 3.13 Å)", "C1": "6 La (2 at 2.53, 2 at 2.62 and 2 at 2.93 Å)", "C2": "1 C at 1.36 Å, 2 Ni at 2.00 Å and 4 La (2 at 2.83 and 2 at 2.84 Å)", "C3": "1 C at 1.36 Å, 1 Ni at 2.10 Å (C–C–Ni 67°) and 5 La (2 at 2.76, 2 at 2.84 and 1 at 2.94 Å)"}, "lowest_mixture_of_other_formulas": [{"formula": "La4Ni3C5", "space_group": "C2/m", "share_of_atoms": 0.727, "formation_energy_eV_per_atom": -0.321, "structure_is_from": "Alexandria"}, {"formula": "LaC", "space_group": "P-1", "share_of_atoms": 0.162, "formation_energy_eV_per_atom": -0.287, "structure_is_from": "Alexandria"}, {"formula": "La4C7", "space_group": "P2_1/c", "share_of_atoms": 0.111, "formation_energy_eV_per_atom": -0.325, "structure_is_by_analogy": true}], "energy_above_that_mixture_meV_per_atom": 51}, "notes_on_the_results": {"notes": ["Through its 4 C, La1 shares edges with 4 La, and corners with 4 La (La–C–La 152°) and 8 Ni. Through its 6 C, La2 shares edges with 12 La, and corners with 4 La (La–C–La 173°) and 2 Ni. Through its 7 C, La3 shares faces with 2 La, edges with 7 La and 4 Ni, and corners with 7 La. Through its 3 C, Ni shares edges with 4 La, and corners with 5 La and 2 Ni (Ni–C–Ni 146°).", "The formation energy is relative to double hcp La, ferromagnetic fcc Ni and graphite.", "The relaxed crystal is itself among the listed phases, one built by analogy with a form of Er₄Ni₂C₅.", "No lower state came from starting with parallel or opposed spins."]}, "run_times": {"relaxation_and_ground_state": ["The learned potential PET-OMat, first guess at the structure, which DFT may not use (11 atoms): 11 s on 4 vCPUs (AMD EPYC).", "r²SCAN single point, 10 runs (11 atoms): from 16 s (168 k-points, light settings) to 36 s (168 k-points, spin-polarised, light settings) on 4 vCPUs (AMD EPYC), summing to 5.0 min.", "r²SCAN single point, 2 runs (22 atoms, 96 k-points, spin-polarised, light settings): 21 to 29 s each on 16 vCPUs (AMD EPYC).", "r²SCAN relaxation (11 atoms, 200 k-points, 7 steps): 16 s on 16 vCPUs (AMD EPYC).", "r²SCAN single point with band energies (11 atoms, 270 k-points, bands at 237 k-points): 17 s on 16 vCPUs (AMD EPYC).", "Together these used 43 vCPU-minutes."]}}